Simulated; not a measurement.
{"formula": "BaAgAs", "space_group": "P6_3/mmc", "property": "point defect", "of": {"defect": "Ag on Ba's site"}, "method": {"name": "HSE06 supercell at one k-point, with the atoms held where r²SCAN+rVV10 left them after a search in PBEsol, and corrected for its size", "program": "VASP 6.6.1, with our DFT code for the band gap and the permittivities, and pydefect 0.10.1 for the correction"}, "notes": ["Where Ag has a partly filled d or f shell, its levels are less sure, since its structures and spins come from semilocal functionals, and a hybrid too can misplace such a shell.", "Only the nearest neighbours are listed, so longer bonds may be left out.", "A shallow level's depth isn't the hybrid's own, since the model takes its mass and permittivity from the study in r²SCAN."], "caution": "Some of these results are doubtful; see the notes after them.", "values": {"host_band_gap_eV": 0.69, "stable_charges": [0, -1], "transition_levels": [{"charges": "0/-1", "above_valence_band_eV": 0.0, "below_conduction_band_eV": 0.69, "kind": "shallow acceptor"}]}, "structure": {"cell": {"a": 4.607, "c": 8.91}, "sites": [["Ba", "2a", 0, 0, 0], ["Ag", "2c", "1/3", "2/3", 0.25], ["As", "2d", "1/3", "2/3", 0.75]], "relaxed_in": "r²SCAN+rVV10", "starting_structure": "a measured one from the Crystallography Open Database"}, "ground_state": {"method": "r²SCAN+rVV10", "program": "our DFT code", "energy_above_hull_meV_per_atom": 0, "magnetic_order": "none"}, "notes_on_the_results": {"notes": ["Charges from +1 to −3 were calculated, in a supercell of 48 atoms whose images lie 12.0 Å apart. There, at one mean-value k-point, away from Γ, VASP relaxed 17 defect structures with PBEsol, and then, with r²SCAN+rVV10, the best at each charge that the defect held. A relaxation stops, often at its first step in the second functional, once it is predicted to gain under 4 meV more in the first or 8 meV in the second, and that gain is counted. One that runs out of steps may have up to 50 meV left. The size correction (after Kumagai and Oba) uses a static permittivity of 20 to 22 by axis, from our DFT code's perturbation theory with r²SCAN. That functional gives this crystal a direct gap of only 0.41 eV, so the permittivity is a rough one, from a coarse k-mesh that avoids the points of high symmetry.", "VASP then ran HSE06 on two of the defect's structures and on the perfect cell, with the atoms held. Those are the states that were stable in r²SCAN or might become so, with any other spin that lay lowest in PBEsol but that neither of the two could hold, and the hybrid hasn't tested any other charge. The valence-band top is the perfect cell's highest level, moved by r²SCAN's step from its k-point to the true top, and the gap of 0.7 eV is HSE06's by our DFT code.", "As the Fermi level rises through the gap, the defect's charge goes from 0 to −1. (0/−1) is shallow: no deeper state of its hole was found, and a hydrogen-like model with a calculated band mass of 0.18 free-electron masses binds it by under 0.01 eV. No positive state was found to be stable in the gap.", "Counting from the valence-band top, the study from r²SCAN+rVV10's energies, in the same gap, has (0/−1) shallow, under 0.01 eV from the valence-band top by a hydrogen-like model.", "At a charge of −1, it has 2 As at 2.72 Å, 4 Ag at 2.81 to 3.57 Å and 5 Ba at 3.43 to 4.59 Å, where Ba had 6 Ag at 3.47 Å, 6 As at 3.47 Å and 8 Ba at 4.45 to 4.61 Å (of which 3 Ba are now 5.26 to 5.77 Å away, 2 Ag are now 4.28 Å away and 4 As are now 3.72 to 4.52 Å away), and lies 1.2 Å off the site.", "In HSE06 some of the charge is in a band at a charge of 0, so that state is left out.", "These further numbers aren't settled. A state at a charge of 0 isn't counted, since some of the charge is in a band. If it is counted, then by HSE06's own states, at 0 and −1, (0/−1) lies 0.29 eV inside the valence band. The energy of so spread a hole depends on the cell. At its one k-point, the perfect crystal's highest filled level lies 0.51 eV below the valence-band top, and the hole gains up to 0.10 eV by exchange with itself.", "The remaining notes are on the crystal's structure and ground state.", "In r²SCAN+rVV10, a gap as narrow as this crystal's is often half the real one, or less."], "on_the_method": {"known_error": "This sort of defect wasn't checked systematically, but donors' levels deeper than 0.1 eV were 0.3 eV from measured ones on average, and anion vacancies' 0.5 eV."}}, "run_times": {"this_property": ["Our DFT code, r²SCAN single point, 2 runs (6 atoms): 6 s (75 k-points) and 8 s (320 k-points) on 4 vCPUs (AMD EPYC).", "Our DFT code, r²SCAN single point with band energies, 2 runs (6 atoms, 196 k-points): 8 s (bands at 3 k-points) and 19 s (bands at 76 k-points) on 4 vCPUs (AMD EPYC).", "Our DFT code, HSE06 single point (6 atoms, 108 k-points): 23 s on 16 vCPUs (Intel Xeon).", "Our DFT code, r²SCAN single point with band energies (6 atoms, 196 k-points, bands at 4 k-points): 10 s on 4 vCPUs (Intel Xeon).", "Our DFT code, r²SCAN DFPT permittivity and Born charges with their ground state (6 atoms, 75 k-points): 5.0 min on 4 vCPUs (Intel Xeon).", "Our DFT code, r²SCAN DFPT Γ-point phonons with their ground state (6 atoms, 75 k-points): 16 min on 4 vCPUs (Intel Xeon).", "pydefect, finite-size charge corrections, 16 runs: 2 to 4 s each on 4 vCPUs, summing to 39 s.", "Its runs, timed or not, include those on the perfect crystal, and the semilocal search for the defect's structures."]}}